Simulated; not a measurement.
{"formula": "Pb3TiO5", "space_group": "P2_1", "property": "Bader charges", "method": {"name": "r²SCAN, with Bader's analysis of the density", "program": "our DFT code", "known_error": "In our tests on over 100 crystals, our DFT code's and VASP's mean charges of an element differed by 0.01 e in the median, and by about 0.3 e at most, in perchlorates, where our DFT code's match a calculation with all the electrons."}, "notes": ["A Bader charge is not an oxidation state: in a salt it's usually smaller, and in an alloy it also counts how the atoms share the space.", "Our own script averages the atoms' charges, and gives any maximum of the density on a bond between two like atoms of a non-metal or metalloid to those atoms.", "The values leave out spin–orbit coupling.", "The remaining notes are on the crystal's structure and ground state.", "In a wide-gap oxide of Ti, V, Nb, Ta, Mo or W, the gap in r²SCAN is typically 0 to 15% below the measured edge of absorption, by our tests.", "With spin–orbit coupling a gap in r²SCAN is usually too narrow, so it needn't be nearer the real one than the gap without."], "values": {"mean_charges_e": {"Pb": 1.32, "Ti": 2.21, "O": -1.23}, "mean_basin_volumes_Å3": {"Pb": 25.1, "Ti": 8.5, "O": 15.8}}, "structure": {"cell": {"a": 5.46, "b": 10.558, "c": 5.651, "beta": 93.64}, "sites": [["Pb", "2a", 0.022, 0, 0.0097], ["Pb", "2a", 0.0094, 0.2711, 0.5023], ["Pb", "2a", 0.4728, 0.5168, 0.5487], ["Ti", "2a", 0.4714, 0.2794, 0.0465], ["O", "2a", 0.1435, 0.9558, 0.3947], ["O", "2a", 0.2014, 0.8154, 0.9012], ["O", "2a", 0.3267, 0.36, 0.7862], ["O", "2a", 0.3192, 0.3473, 0.2959], ["O", "2a", 0.4117, 0.1118, 0.0398]], "relaxed_in": "r²SCAN", "starting_structure": "a calculated one from the Open Quantum Materials Database"}, "ground_state": {"method": "r²SCAN", "program": "our DFT code", "energy_above_hull_meV_per_atom": 32, "magnetic_order": "none"}, "run_times": {"this_property": ["Our DFT code, r²SCAN single point with Bader charges (18 atoms, 128 k-points): 17 s on 16 vCPUs (AMD EPYC)."]}}